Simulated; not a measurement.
{"formula": "BaO2", "space_group": "Pnma", "property": "orbital make-up of the electronic states", "method": {"name": "r²SCAN, with Löwdin's projections of the states", "program": "our DFT code", "known_error": "In our tests on 61 crystals, our DFT code and VASP agreed within 0.05 eV on a centre and 1 point on a share nine times in ten, but another choice of orbitals often changes a share by 10 to 60% of itself, and typically moves a centre by 0.1 eV, or by 0.3 for an early metal's d and 0.7 for a metal's p."}, "notes": ["Our DFT code projects the states on free atoms' orbitals, made orthogonal by Löwdin's method, and our own script averages over energy, so counts and shares are approximate.", "A shell's centre is the mean energy of the middle 80% of its filled states, over all its element's atoms, and its marks are the means around their 10% and 90% points. Its count includes its share of the bonds, so a formally empty shell has one too.", "What a shell has below the lowest energy that is counted, as in the 2s bands of N, O and F, is left out, so its count can be short.", "Energies are from the valence-band top, and states are counted down to −12 eV, or −17 for Ba 5p. A shell may have gaps between its marks, so its centre is a mean and needn't be a level. Weight in a distant band can pull a mark far out, and the centre too.", "The shares of the highest filled and the lowest empty state are means over any states that are degenerate with them. Those within 0.3 eV can differ, since a flatter band nearby can outweigh that state.", "The rest of the states lies in shells that aren't named, such as most elements' outer s, or in no orbital, as between the atoms. Most metals' empty p shells aren't projected on, so their neighbours' counts and shares take in part of that weight.", "The empty d shell of Ba is projected on for the shares, and not for the counts.", "The d shell of Ba is wide enough to take in part of the neighbours' states, so its weight in the filled states can be too high.", "These states are calculated without spin–orbit coupling, which would split Ba 5p.", "The remaining notes are on the crystal's structure and ground state.", "The gap in r²SCAN is typically 20 to 30% too narrow, by our tests."], "structure": {"cell": {"a": 8.6, "b": 5.367, "c": 4.332}, "sites": [["Ba", "4c", 0.1238, 0.25, 0.1607], ["O", "4c", 0.3124, 0.25, 0.6013], ["O", "4c", 0.4293, 0.25, 0.8481]], "relaxed_in": "r²SCAN", "starting_structure": "a guess, made by putting other elements into another crystal's structure, and relaxing or resizing it with learned potentials"}, "values": {"filled_shells": {"Ba 5p": {"electrons_per_atom": 5.9, "centre_eV": -11.46, "lower_mark_eV": -12.0, "upper_mark_eV": -9.9}, "O 2p": {"electrons_per_atom": 4.7, "centre_eV": -3.04, "lower_mark_eV": -5.6, "upper_mark_eV": -0.3}}, "shares_within_0.3_eV_of_the_valence_band_top_percent": {"O 2p": 96, "Ba 5d": 2, "the rest": 2}, "shares_within_0.3_eV_of_the_conduction_band_bottom_percent": {"Ba 5d": 87, "O 2p": 9, "the rest": 4}, "shares_of_the_highest_filled_state_percent": {"O 2p": 98, "the rest": 1}, "shares_of_the_lowest_empty_state_percent": {"Ba 5d": 88, "O 2p": 10, "the rest": 3}}, "ground_state": {"method": "r²SCAN", "program": "our DFT code", "energy_above_hull_meV_per_atom": 23, "magnetic_order": "none"}, "notes_on_the_results": {"notes": ["The highest energy at which Ba 5p holds most of the states is −10.86 eV, and the next band begins 5.05 eV above that.", "The remaining notes are on the crystal's structure and ground state.", "The crystal lies 23 meV per atom above another structure of this formula, a measured one (COD 9013413) in space group I4/mmm."]}, "run_times": {"this_property": ["Our DFT code, r²SCAN single point with density of states, 2 runs (12 atoms, 90 k-points, 1,001-point k-mesh for the density of states): 14 to 17 s each on 16 vCPUs (AMD EPYC).", "Of these, the runs added for the analysis of the shells (methods run: r²SCAN) used 4.5 vCPU-minutes.", "Of these, the runs added for the analysis of the band edges (methods run: r²SCAN) used 3.7 vCPU-minutes.", "A calculation may also rest on runs that weren't added for it."]}}